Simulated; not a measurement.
{"formula": "Sb2Se3", "space_group": "Pnma", "property": "point defect", "of": {"defect": "F on Se's site", "site": ["Se", "4c", 0.2403, 0.25, 0.2336]}, "method": {"name": "HSE06 supercell at one k-point, with the atoms held where r²SCAN+rVV10 left them after a search in PBEsol, and corrected for its size", "program": "VASP 6.6.1, with our DFT code for the band gap and the permittivities, our DFT code for the step to the valence-band top, and pydefect 0.10.1 for the correction", "known_error": "Twenty donors' levels were 0.13 eV from measured ones on average, but the eight deeper than 0.1 eV were 0.3 off and the worst 1.2. Any check of this hybrid's levels against measurement, here or in the notes, used r²SCAN's step from the supercell's highest filled level to the valence-band top. None was repeated with the hybrid's own step, which is used here. That step is calculated in our DFT code, and is taken to be the same in VASP."}, "notes": ["Charges from +1 to −1 were calculated, in a supercell of 60 atoms whose images lie 11.5 Å apart. There, at one mean-value k-point, away from Γ, VASP relaxed 13 defect structures with PBEsol, and then, with r²SCAN+rVV10, the best at each charge that the defect held. A relaxation stops, often at its first step in the second functional, once it is predicted to gain under 4 meV more in the first or 8 meV in the second, and that gain is counted. One that runs out of steps may have up to 50 meV left. The size correction (after Kumagai and Oba) uses a static permittivity of 11.5 to 16.3 by axis. Of three sites it is on the one that is lowest at a charge of +1, by 0.38 and 0.40 eV in PBEsol. Its other charges were started only there, and on another site its levels may differ.", "Only the nearest neighbours are listed, so longer bonds may be left out.", "The remaining notes are on the crystal's structure and ground state.", "A crystal with this formula and space group has been made, but this one began from another, predicted structure, and needn't have the same arrangement of atoms.", "Without spin–orbit coupling, a narrow gap in r²SCAN+rVV10 of a compound of Sb, Te, Hg or Tl can be too wide as well as too narrow."], "caution": "Some of these results are doubtful; see the notes after them.", "structure": {"cell": {"a": 12.557, "b": 3.818, "c": 12.446}, "sites": [["Sb", "4c", 0.0339, 0.25, 0.2383], ["Sb", "4c", 0.2453, 0.25, 0.442], ["Se", "4c", 0.1109, 0.25, 0.961], ["Se", "4c", 0.2403, 0.25, 0.2336], ["Se", "4c", 0.485, 0.25, 0.8837]], "relaxed_in": "r²SCAN+rVV10", "starting_structure": "a calculated one from the Alexandria database"}, "values": {"host_band_gap_eV": 0.89, "stable_charges": [1, -1], "transition_levels": [{"charges": "+1/-1", "above_valence_band_eV": 0.61, "below_conduction_band_eV": 0.27}]}, "ground_state": {"method": "r²SCAN+rVV10", "program": "our DFT code", "energy_above_hull_meV_per_atom": 67, "magnetic_order": "none"}, "notes_on_the_results": {"notes": ["The perfect crystal gains by a distortion that a defect or a carrier set off in another calculation, so it is probably unstable at 0 K, and these numbers are for the undistorted form.", "VASP then ran HSE06 on three of the defect's structures and on the perfect cell, with the atoms held. Those are the states that were stable in r²SCAN or might become so, and the hybrid hasn't tested any other charge. The valence-band top is the perfect cell's highest level, moved by HSE06's own step from its k-point to the true top, and the gap of 0.9 eV is HSE06's by our DFT code. These values leave out spin–orbit coupling, which narrows the ground state's gap by 0.07 eV. The step from the perfect cell's highest filled level to the valence-band top is 0.24 eV, by two HSE06 runs in our DFT code on r²SCAN+rVV10's structures: the perfect supercell at its one k-point, and the crystal's own cell on a k-mesh. Having only one k-point shifts that level, usually downwards through the exact exchange, and counting the step from it cancels that error.", "As the Fermi level rises through the gap, the defect's charge goes from +1 to −1. (+1/−1) lies 0.61 eV above the valence-band top and 0.27 eV below the conduction-band bottom. It takes more than one electron at once (negative U), and there the charge 0 lies 0.17 eV higher.", "Counting from the valence-band top, the study from r²SCAN+rVV10's energies, in the same gap, has (+1/−1) at 0.55 eV.", "At a charge of +1, it has 2 Sb at 1.99 to 2.54 Å, where Se had 2 Sb at 2.59 Å, and lies 1.2 Å off the site, and one Sb atom has moved 1.1 Å away from the defect's site. At a charge of −1, it has 2 Sb at 2.18 to 2.37 Å, where Se had 2 Sb at 2.59 Å (of which 1 Sb is now 3.59 Å away), and lies 1.1 Å off the site, and one Sb atom has moved 1.7 Å towards the defect's site.", "The remaining notes are on the crystal's structure and ground state.", "The crystal lies 67 meV per atom above another structure of this formula, a measured one (COD 1537807) in space group Pnma too but with its atoms arranged differently."]}, "run_times": {"this_property": ["Our DFT code, r²SCAN single point (20 atoms, 20 k-points): 20 s on 4 vCPUs (AMD EPYC).", "Our DFT code, r²SCAN single point (20 atoms, 90 k-points): 13 s on 16 vCPUs (AMD EPYC).", "Our DFT code, r²SCAN single point with band energies (20 atoms, 40 k-points, bands at 74 k-points): 32 s on 16 vCPUs (AMD EPYC).", "Our DFT code, r²SCAN single point with band energies, 2 runs (20 atoms, bands at 4 k-points): 17 s (32 k-points) and 30 s (40 k-points) on 4 vCPUs (AMD EPYC).", "Our DFT code, HSE06 single point with band energies (20 atoms, 32 k-points, bands at 1 k-point): 3.0 min on 32 vCPUs (AMD EPYC).", "Our DFT code, r²SCAN DFPT Γ-point phonons, permittivity and Born charges with their ground state (20 atoms, 90 k-points, further k-points of its own for the field's response): 4.6 min on 16 vCPUs (Intel Xeon).", "pydefect, finite-size charge corrections, 13 runs: 2 to 3 s each on 4 vCPUs, summing to 30 s.", "Our DFT code, HSE06 single point of the perfect supercell for the step to the valence-band top (60 atoms, 1 k-point): 47 s on 16 vCPUs (Intel Xeon).", "Our DFT code, HSE06 single point with band edges for the step to the valence-band top (20 atoms, 28 k-points): 2.1 min on 16 vCPUs (Intel Xeon).", "Its runs, timed or not, include those on the perfect crystal, and the semilocal search for the defect's structures."]}}